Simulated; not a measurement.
{"formula": "MgCr2HfS6", "space_group": "R3", "property": "electric field gradients and quadrupole couplings", "method": {"name": "r²SCAN", "program": "dft", "known_error": "In our tests on 74 crystals, none a known magnet or with a U, 83 quadrupole couplings lay typically 10% from the measured ones, but small ones can be far off, and in four salts with nearly degenerate d orbitals Fe's Mössbauer splittings were mostly 1.6 to 3 times too large."}, "notes": ["The gradients are for atoms at rest. Vzz is the tensor's principal value of largest size. A coupling is the size of eQVzz/h, for the isotope's tabulated quadrupole moment Q (Stone, IAEA, INDC(NDS)-0833, 2021). A site's number counts its element's sites in the structure's order.", "Spin–orbit coupling is left out, which can move the gradients at and beside Hf. In our tests it moved some heavy elements' by next to nothing, and Bi's in Bi₂Se₃ by over half.", "The gradients are those of the magnetic state, whose order, uneven filling of the orbitals or slight distortion can give a site a gradient or an asymmetry that the structure's symmetry forbids. Where it makes a site's atoms differ, the largest is given. An NQR line leaves out the hyperfine field of that order, which would split it.", "The remaining notes are on the crystal's structure and ground state.", "r²SCAN can choose the wrong magnetic order, or give one to a crystal that really has none."], "caution": "The crystal's structure or ground state is in some doubt; see the notes after the results.", "values": {"sites": {"Mg": {"Vzz_1e21_V_per_m2": 0.3, "asymmetry": 0.0, "Vzz_axis": "along c", "isotope": "25Mg", "quadrupole_coupling_size_MHz": 1.43, "highest_NQR_line_MHz": 0.428}, "Cr1": {"Vzz_1e21_V_per_m2": -0.52, "asymmetry": 0.0, "isotope": "53Cr", "quadrupole_coupling_size_MHz": 1.89, "highest_NQR_line_MHz": 0.944}, "Cr2": {"Vzz_1e21_V_per_m2": -0.29, "asymmetry": 0.0, "isotope": "53Cr", "quadrupole_coupling_size_MHz": 1.07, "highest_NQR_line_MHz": 0.535}, "Hf": {"Vzz_1e21_V_per_m2": 2.8, "asymmetry": 0.0, "isotope": "177Hf", "quadrupole_coupling_size_MHz": 229, "highest_NQR_line_MHz": 49.0}, "S1": {"Vzz_1e21_V_per_m2": 6.44, "asymmetry": 0.55, "isotope": "33S", "quadrupole_coupling_size_MHz": 10.8, "highest_NQR_line_MHz": 5.67}, "S2": {"Vzz_1e21_V_per_m2": 6.62, "asymmetry": 0.46, "isotope": "33S", "quadrupole_coupling_size_MHz": 11.1, "highest_NQR_line_MHz": 5.74}}}, "structure": {"cell": {"a": 6.219, "c": 16.893}, "sites": [["Mg", "3a", 0, 0, 0], ["Cr", "3a", 0, 0, 0.1939], ["Cr", "3a", 0, 0, 0.6942], ["Hf", "3a", 0, 0, 0.5038], ["S", "9b", 0.0306, 0.3469, 0.7689], ["S", "9b", 0.0358, 0.6895, 0.2691]], "relaxed_in": "r²SCAN", "starting_structure": "a calculated one from the Alexandria database"}, "ground_state": {"method": "r²SCAN", "program": "dft", "energy_above_hull_meV_per_atom": 91, "magnetic_order": "ferromagnetic"}, "notes_on_the_results": {"notes": ["The remaining notes are on the crystal's structure and ground state.", "Without a U, the gap in r²SCAN of a compound with moments on an open d shell can be several times too narrow."]}, "run_times": {"this_property": ["r²SCAN single point with electric field gradients (10 atoms, 256 k-points, spin-polarised): 25 s on 16 vCPUs (AMD EPYC)."]}}